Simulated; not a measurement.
{"material": "amorphous SiO₂/largely crystalline HfO₂ with an oxide layer of W", "family": "dipole layers between amorphous silica and largely crystalline hafnia", "design": {"dopant": "W", "codopant": null, "share": 50}, "added_cations_1e14_per_cm2": {"W": 7.26}, "method": "Learned potentials made this structure. NEP89 quenched the two films, and PET-MAD relaxed them, and then, with every mass set to 25 u, melted the middle of the stack at 5000 K, held it at 3200 K for 4.5 ps, cooled it to 1400 K in 9 ps and then to 100 K, and relaxed it. r²SCAN at 500 eV (PAW, Γ point, dipole correction) then relaxed it for up to 12 steps, towards 0.12 eV/Å. Atoms tagged 0 stayed where the potentials put them, and those tagged 2 moved as one body. The undoped stacks' and crystalline oxides' values were calculated beforehand in the DFT code, with the same PAW files. A threshold shift is the vacuum step of a blank, which is the same stack with a layer of HfO₂, less this stack's.", "check_against_measurements": "This method missed its check: for six elements, differences between mean shifts were 0.32 V off, where 0.25 was allowed and predicting no change gives 0.44. That supports a large change's direction, and not its size. The other quantities are unchecked. No measured shift was compared for W.", "limits": "There is no silicon channel, gate metal or fixed charge, and the layer was put at the interface by hand. The potentials have no explicit long-range electrostatics. PET-MAD's energies favour large dipoles more than r²SCAN's do, so it probably exaggerates differences between layers. The slab's free faces can set its gap. The melt's height is fixed by an assumed volume for each oxide, which the added thickness mostly repeats.", "note": "This is one small glass. Its step scatters from glass to glass by 0.6 to 1.2 V, depending on the layer, so only the mean of many is a prediction. A state's shares are as the DFT code divides it among the atoms, and another division would give other shares.", "zero_of_the_shifts": "The blank only adds HfO₂ to HfO₂, which should shift nothing, yet its vacuum step lies 0.26 ± 0.05 V from that of the stack with no layer, for an unknown cause. So the zero of these shifts is unsure by about that much, and those from the blank were mostly more negative than the measured ones. This layer's mean shift is negative from the blank and positive from the stack with no layer, so the calculation doesn't show which way it moves a threshold.", "threshold_shift_of_all_cells_V": {"mean": -0.239, "standard_error": 0.08, "cells": 127, "mean_from_the_stack_with_no_layer": 0.022}, "r2SCAN": {"vacuum_step_hafnia_less_silica_eV": -1.527, "slab_gap_eV": 3.311, "highest_filled_state_shares": {"O": 0.95, "Si": 0.0, "Hf": 0.04, "W": 0.0}, "lowest_empty_state_shares": {"O": 0.39, "Si": 0.01, "Hf": 0.04, "W": 0.56}, "threshold_shift_V": -0.264, "largest_force_left_eV_per_angstrom": 0.086, "dopants": {"W": {"effective_coordination_number": 4.19, "oxygen_bond_angstrom": 1.805, "share_of_its_oxygens_on_Si": 0.09, "share_of_its_oxygens_on_Hf": 0.7}}, "Si_O_Si_bridges": 46, "oxygens_on_one_Si": 4, "O_O_bonds": 0}, "structure_from_the_learned_potentials": {"cell_angstrom": [10.5, 10.5, 31.0], "elements": "O O Si O Si O Si O O O O Si O Si O O Si O O O O O O Si O O O O Si O O O Si Si Si O O Si O O Si O Si O O Si Si O O Si O Si Si O Si Si O O O O O O O O O O O Si O O Si Si Hf O O Hf O Hf Hf O O O O O O Hf O Hf O O O O O Hf Hf O Hf Hf O O Hf Hf O O Hf Hf Hf O O Hf O Hf O O O O O O Hf Hf O O O Hf O Hf O O O O O O O O O O O O Hf O O O Hf Hf W O O O O O O O W O O O O O O W W W O O W O O O W O O O W O O O", "tags": "11100011000100101010111111001111011110100100110001010000101110011011010122222211221222221121222212211121121121211122221212121121112111112112112111111111111111111111111111111111", "positions_angstrom": [[6.885, 2.334, 10.512], [1.513, 5.554, 11.862], [0.015, 5.719, 12.426], [10.055, 2.446, 9.13], [4.059, 4.326, 6.18], [10.076, 6.903, 7.972], [2.977, 6.106, 11.511], [7.759, 0.56, 12.43], [9.13, 8.247, 6.093], [6.52, 6.773, 7.935], [8.006, 0.011, 6.025], [4.277, 8.707, 10.746], [5.602, 4.932, 6.114], [1.937, 6.441, 5.872], [0.643, 7.865, 9.878], [5.473, 0.71, 6.762], [8.029, 4.516, 12.388], [7.048, 4.171, 8.167], [0.544, 0.721, 16.728], [9.766, 10.467, 7.878], [9.134, 0.467, 10.35], [5.604, 8.019, 10.108], [3.489, 9.48, 9.534], [2.989, 0.519, 9.456], [4.952, 3.813, 9.732], [9.58, 6.443, 11.332], [3.003, 5.303, 5.334], [2.064, 6.485, 7.497], [9.192, 0.006, 11.881], [7.312, 4.79, 10.901], [2.123, 3.374, 9.485], [0.139, 6.532, 13.798], [3.913, 1.186, 6.606], [9.613, 7.836, 10.565], [6.583, 3.794, 9.773], [4.628, 9.768, 11.919], [7.302, 9.245, 17.743], [9.46, 9.825, 6.388], [3.251, 5.663, 9.99], [7.665, 1.368, 8.22], [1.809, 9.397, 6.129], [8.258, 7.886, 9.672], [6.841, 5.403, 7.111], [6.835, 9.361, 8.138], [9.436, 8.921, 11.762], [0.975, 2.349, 9.999], [6.793, 7.977, 8.994], [0.389, 10.054, 5.604], [3.007, 0.001, 5.897], [4.098, 0.798, 12.066], [3.948, 2.685, 5.888], [3.468, 4.258, 9.232], [1.074, 7.456, 8.332], [0.328, 6.162, 5.567], [9.141, 1.09, 8.894], [9.542, 6.713, 6.445], [2.672, 0.894, 12.84], [3.537, 4.511, 7.661], [3.861, 1.331, 10.554], [5.336, 1.633, 12.663], [9.658, 4.327, 12.462], [3.166, 1.264, 8.052], [1.465, 8.93, 7.692], [0.951, 2.552, 11.614], [3.25, 7.692, 11.464], [2.218, 7.992, 5.367], [10.429, 0.525, 12.792], [6.843, 1.875, 12.102], [8.254, 5.712, 6.332], [1.434, 0.783, 9.81], [6.946, 0.243, 7.268], [1.174, 1.562, 12.888], [9.805, 8.785, 25.229], [2.801, 2.288, 23.66], [8.05, 4.692, 25.655], [8.053, 0.877, 24.14], [9.799, 2.29, 23.657], [4.552, 0.877, 24.143], [2.692, 1.528, 21.404], [1.228, 4.51, 15.95], [2.801, 7.535, 23.643], [1.053, 9.929, 25.661], [0.466, 8.71, 21.445], [8.056, 9.934, 25.661], [9.803, 5.008, 23.841], [6.303, 8.786, 25.233], [6.301, 10.262, 23.851], [1.054, 6.123, 24.123], [0.086, 9.839, 19.163], [4.936, 0.24, 17.823], [4.549, 9.933, 25.666], [0.965, 0.78, 22.084], [9.808, 7.536, 23.641], [2.803, 3.541, 25.241], [6.302, 3.544, 25.237], [8.05, 2.248, 25.612], [2.975, 4.901, 21.378], [9.801, 3.542, 25.239], [9.804, 10.262, 23.845], [4.482, 6.154, 22.041], [6.241, 2.235, 21.525], [7.13, 7.37, 18.619], [4.554, 2.246, 25.617], [1.786, 3.335, 21.007], [4.102, 9.316, 19.467], [1.053, 0.876, 24.139], [9.688, 7.052, 21.213], [2.948, 7.612, 19.882], [1.053, 7.487, 25.599], [0.722, 6.507, 15.668], [1.053, 4.686, 25.657], [6.276, 5.483, 21.167], [6.396, 5.43, 19.033], [3.249, 1.892, 19.405], [6.303, 5.009, 23.835], [8.056, 7.493, 25.594], [6.298, 2.288, 23.656], [2.804, 5.006, 23.843], [2.437, 8.274, 21.69], [8.053, 6.126, 24.121], [1.452, 6.313, 21.937], [4.554, 4.69, 25.657], [9.628, 2.845, 16.103], [2.802, 8.784, 25.231], [8.968, 3.671, 18.612], [9.732, 10.445, 21.182], [1.048, 2.243, 25.614], [2.65, 10.16, 20.571], [8.464, 0.405, 19.539], [7.76, 0.773, 22.009], [6.305, 7.539, 23.642], [10.333, 5.125, 20.374], [6.0, 9.958, 20.004], [4.826, 7.739, 18.22], [4.751, 3.747, 21.473], [2.622, 6.56, 14.844], [4.556, 7.492, 25.594], [8.05, 6.084, 22.026], [6.438, 9.072, 21.803], [2.803, 10.26, 23.847], [7.17, 4.191, 16.427], [4.438, 8.862, 21.675], [4.553, 6.125, 24.122], [6.975, 3.526, 18.51], [0.835, 9.705, 17.577], [1.883, 6.756, 17.536], [5.048, 3.239, 17.571], [8.467, 8.822, 21.543], [4.085, 5.555, 16.751], [7.796, 5.6, 13.597], [5.696, 5.936, 14.784], [7.365, 1.662, 17.357], [3.498, 6.401, 18.164], [9.954, 2.081, 20.57], [8.916, 7.209, 19.383], [7.41, 3.128, 12.943], [3.767, 3.745, 14.728], [7.137, 6.947, 16.605], [0.983, 3.09, 18.186], [0.813, 2.776, 16.139], [4.008, 5.416, 14.52], [7.058, 0.35, 18.511], [3.378, 5.082, 19.41], [0.24, 8.398, 16.464], [4.022, 1.84, 17.821], [9.322, 5.762, 15.91], [2.78, 1.942, 16.581], [6.116, 1.898, 19.504], [10.444, 3.492, 19.641], [3.984, 5.501, 12.637], [1.102, 2.275, 14.348], [2.586, 9.62, 17.888], [7.57, 5.615, 15.501], [4.589, 1.087, 22.044], [7.283, 3.752, 20.738], [6.369, 7.452, 20.54]]}, "structure_after_r2SCAN": {"cell_angstrom": [10.5, 10.5, 31.0], "elements": "O O Si O Si O Si O O O O Si O Si O O Si O O O O O O Si O O O O Si O O O Si Si Si O O Si O O Si O Si O O Si Si O O Si O Si Si O Si Si O O O O O O O O O O O Si O O Si Si Hf O O Hf O Hf Hf O O O O O O Hf O Hf O O O O O Hf Hf O Hf Hf O O Hf Hf O O Hf Hf Hf O O Hf O Hf O O O O O O Hf Hf O O O Hf O Hf O O O O O O O O O O O O Hf O O O Hf Hf W O O O O O O O W O O O O O O W W W O O W O O O W O O O W O O O", "tags": "11100011000100101010111111001111011110100100110001010000101110011011010122222211221222221121222212211121121121211122221212121121112111112112112111111111111111111111111111111111", "positions_angstrom": [[6.856, 2.26, 10.492], [1.427, 5.546, 11.797], [-0.093, 5.685, 12.294], [10.055, 2.446, 9.13], [4.059, 4.326, 6.18], [10.076, 6.903, 7.972], [2.911, 6.055, 11.469], [7.722, 0.458, 12.386], [9.13, 8.247, 6.093], [6.52, 6.773, 7.935], [8.006, 0.011, 6.025], [4.255, 8.665, 10.736], [5.602, 4.932, 6.114], [1.937, 6.441, 5.872], [0.658, 7.869, 9.875], [5.473, 0.71, 6.762], [7.948, 4.429, 12.351], [7.048, 4.171, 8.167], [0.131, 0.71, 16.571], [9.766, 10.467, 7.878], [9.141, 0.429, 10.332], [5.607, 8.012, 10.113], [3.483, 9.452, 9.52], [2.979, 0.491, 9.444], [4.93, 3.719, 9.694], [9.522, 6.351, 11.134], [3.003, 5.303, 5.334], [2.064, 6.485, 7.497], [9.169, -0.072, 11.85], [7.241, 4.715, 10.877], [2.113, 3.342, 9.466], [-0.095, 6.552, 13.638], [3.913, 1.186, 6.606], [9.608, 7.81, 10.508], [6.556, 3.722, 9.741], [4.561, 9.718, 11.928], [6.905, 9.134, 17.532], [9.46, 9.825, 6.388], [3.245, 5.615, 9.966], [7.665, 1.368, 8.22], [1.809, 9.397, 6.129], [8.265, 7.933, 9.624], [6.841, 5.403, 7.111], [6.835, 9.361, 8.138], [9.416, 8.843, 11.744], [0.97, 2.324, 9.984], [6.793, 7.977, 8.994], [0.389, 10.054, 5.604], [3.007, 0.001, 5.897], [4.058, 0.755, 12.07], [3.948, 2.685, 5.888], [3.461, 4.212, 9.217], [1.074, 7.456, 8.332], [0.328, 6.162, 5.567], [9.141, 1.09, 8.894], [9.542, 6.713, 6.445], [2.635, 0.879, 12.849], [3.537, 4.511, 7.661], [3.836, 1.293, 10.559], [5.314, 1.567, 12.658], [9.577, 4.288, 12.397], [3.166, 1.264, 8.052], [1.465, 8.93, 7.692], [0.926, 2.525, 11.594], [3.234, 7.631, 11.436], [2.218, 7.992, 5.367], [10.415, 0.448, 12.741], [6.817, 1.784, 12.076], [8.254, 5.712, 6.332], [1.425, 0.757, 9.792], [6.946, 0.243, 7.268], [1.124, 1.516, 12.85], [9.316, 8.636, 25.044], [2.312, 2.139, 23.475], [7.561, 4.543, 25.471], [7.565, 0.728, 23.956], [9.31, 2.141, 23.472], [4.063, 0.728, 23.959], [2.21, 1.369, 21.23], [0.931, 4.48, 15.839], [2.312, 7.386, 23.459], [0.564, 9.78, 25.476], [0.016, 8.568, 21.243], [7.567, 9.785, 25.477], [9.314, 4.859, 23.656], [5.815, 8.637, 25.048], [5.813, 10.113, 23.667], [0.566, 5.974, 23.939], [-0.344, 9.744, 18.972], [4.569, 0.131, 17.602], [4.061, 9.784, 25.482], [0.48, 0.642, 21.91], [9.319, 7.387, 23.456], [2.314, 3.392, 25.057], [5.813, 3.395, 25.052], [7.562, 2.099, 25.428], [2.512, 4.746, 21.186], [9.312, 3.393, 25.054], [9.315, 10.113, 23.66], [3.985, 6.03, 21.856], [5.756, 2.087, 21.329], [6.692, 7.294, 18.493], [4.065, 2.097, 25.432], [1.321, 3.182, 20.81], [3.658, 9.254, 19.3], [0.564, 0.728, 23.954], [9.237, 6.906, 21.062], [2.53, 7.512, 19.684], [0.564, 7.338, 25.415], [0.453, 6.473, 15.501], [0.564, 4.537, 25.472], [5.809, 5.368, 21.01], [5.934, 5.339, 18.885], [2.876, 1.71, 19.269], [5.814, 4.86, 23.651], [7.567, 7.344, 25.41], [5.809, 2.139, 23.472], [2.316, 4.857, 23.658], [1.994, 8.122, 21.495], [7.565, 5.977, 23.937], [0.992, 6.17, 21.745], [4.065, 4.541, 25.473], [9.303, 2.857, 15.837], [2.314, 8.635, 25.047], [8.545, 3.552, 18.456], [9.286, 10.286, 20.976], [0.56, 2.094, 25.429], [2.161, 10.011, 20.424], [8.004, 0.266, 19.371], [7.248, 0.624, 21.826], [5.816, 7.39, 23.458], [9.855, 4.982, 20.246], [5.587, 9.804, 19.797], [4.438, 7.695, 18.099], [4.267, 3.603, 21.305], [2.374, 6.456, 14.683], [4.068, 7.343, 25.41], [7.587, 5.932, 21.856], [5.984, 8.97, 21.631], [2.314, 10.111, 23.663], [6.884, 4.104, 16.318], [3.983, 8.759, 21.479], [4.064, 5.976, 23.938], [6.556, 3.438, 18.359], [0.438, 9.682, 17.39], [1.572, 6.721, 17.352], [4.645, 3.202, 17.432], [8.012, 8.694, 21.385], [3.805, 5.534, 16.615], [7.62, 5.527, 13.509], [5.491, 5.861, 14.666], [6.969, 1.567, 17.184], [3.143, 6.32, 18.035], [9.504, 1.926, 20.385], [8.474, 7.103, 19.243], [7.403, 3.021, 12.923], [3.527, 3.66, 14.697], [6.842, 6.824, 16.52], [0.57, 3.011, 18.042], [0.479, 2.758, 16.021], [3.792, 5.327, 14.465], [6.628, 0.228, 18.292], [2.918, 4.964, 19.231], [-0.075, 8.376, 16.249], [3.685, 1.749, 17.692], [9.075, 5.734, 15.824], [2.429, 1.851, 16.486], [5.652, 1.767, 19.299], [10.006, 3.36, 19.501], [3.859, 5.361, 12.582], [0.939, 2.241, 14.283], [2.184, 9.602, 17.728], [7.328, 5.524, 15.405], [4.116, 0.936, 21.86], [6.797, 3.619, 20.565], [5.926, 7.318, 20.424]]}, "run_times": ["melt and quench of 2 cells with the learned potential PET-MAD, 64 runs (176 atoms): 2,266 to 5,828 s each on 4 vCPUs (AMD EPYC, Intel Xeon).", "r²SCAN relaxation, 126 runs (176 atoms): 113 to 816 s each on 16 vCPUs (AMD EPYC, Intel Xeon).", "HSE06 single point, 4 runs (176 atoms): 574 to 992 s each on 16 vCPUs (AMD EPYC, Intel Xeon).", "r²SCAN relaxation (176 atoms): 554 s on 16 vCPUs (AMD EPYC)."]}